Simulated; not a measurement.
{"formula": "Ca4PrO(BO3)3", "space_group": "Cm", "property": "surface energy and band edges", "of": {"face": "(1 1 -1)", "terminations": ["Ca, with O at 0.16 Å beneath it as cut", "Ca2O2, with O at 0.63 Å beneath it as cut"]}, "method": {"name": "r²SCAN on a slab", "program": "our DFT code"}, "notes": ["The cut breaks 14.8 Ca–O (2.29 to 2.58 Å) and 3.0 Pr–O (2.32 to 2.43 Å) bonds per nm², for the two new faces together.", "The slab's two sides differ, so its energy and stress are their means, and any pair of numbers is in the order of the terminations.", "The slab is bare and stoichiometric. A learned potential (PET-OMat) chose its cut.", "The remaining notes are on the crystal's structure and ground state.", "Pr is calculated as trivalent, with its 4f electrons held in the core, so their moment and levels are left out. Its PAW file is pslibrary's, regenerated with an added f projector that was set by agreement with VASP.", "Pr's filled 4f level can really lie above the anions' bands, and narrow the gap greatly.", "The gap in r²SCAN is usually too narrow, unless a real 4f level lies inside it."], "caution": "Some of these results are doubtful; see the notes after them.", "structure": {"cell": {"a": 8.139, "b": 16.001, "c": 3.617, "beta": 101.4}, "sites": [["Ca", "4b", 0, 0.1139, 0], ["Ca", "4b", 0.1275, 0.3184, 0.336], ["Pr", "2a", 0.3548, 0, 0.6662], ["B", "2a", 0.7399, 0, 0.3753], ["B", "4b", 0.3122, 0.1953, 0.7572], ["O", "2a", 0.1744, 0, 0.0841], ["O", "2a", 0.5671, 0, 0.277], ["O", "4b", 0.1587, 0.8308, 0.5583], ["O", "4b", 0.325, 0.4251, 0.4242], ["O", "4b", 0.3237, 0.27, 0.9473], ["O", "4b", 0.4537, 0.1467, 0.7606]], "relaxed_in": "r²SCAN", "starting_structure": "a measured one from the Crystallography Open Database", "slab": {"atoms": 90, "thickness_A": 17.1, "surface_cell": {"a": 8.23, "b": 8.98, "gamma": 65.9}}}, "values": {"mean_surface_energy_J_per_m2": null, "ionisation_energy_eV": null, "electron_affinity_eV": null}, "ground_state": {"method": "r²SCAN", "program": "our DFT code", "energy_above_hull_meV_per_atom": 0, "magnetic_order_without_4f_moments": "none"}, "notes_on_the_results": {"notes": ["As cut, the slab has an electric field inside, from a polar cut or from charge that passes between its sides, and it wasn't relaxed. Another termination of this face needn't have one. Such a field tilts a slab's levels, and makes its energy depend on its thickness. So its figures are unreliable, and none is given as a value."], "on_the_method": {"known_error": "None applies, since it gives no value."}}, "run_times": {"this_property": ["The learned potential PET-OMat, first guess at the structure, which DFT may not use (18 atoms): 10 s on 4 vCPUs (AMD EPYC).", "The learned potential PET-OMat, screening and relaxations of candidate slabs, 6 runs (at most 128 atoms): from 1.9 min (1 face) to 12 min (13 faces) on 16 vCPUs (AMD EPYC), summing to 32 min.", "Our DFT code, r²SCAN single point, 20 runs: from 31 s (18 atoms, 931 k-points) to 8.0 min (108 atoms, 42 k-points, cell with vacuum) on 16 vCPUs (AMD EPYC), summing to 47 min.", "Our DFT code, r²SCAN single point, 6 runs (18 atoms): from 20 s (63 k-points) to 56 s (72 k-points) on 4 vCPUs (Intel Xeon), summing to 4.1 min.", "Our DFT code, r²SCAN single point with band energies, 2 runs (18 atoms, bands at 1 k-point): 13 s (24 k-points) and 18 s (45 k-points) on 4 vCPUs (Intel Xeon).", "Our DFT code, HSE06 single point with band energies (18 atoms, 24 k-points, bands at 1 k-point): 54 s on 16 vCPUs (AMD EPYC).", "Together these used 22 vCPU-hours.", "These runs were for 8 cuts of its faces together."]}}